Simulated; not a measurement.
{"formula": "K2FeNpO6", "space_group": "Fm-3m", "property": "band gap", "method": {"name": "HSE06, without phonons or spin–orbit coupling, but for the values that name the coupling", "program": "dft", "known_error": "In our tests on 44 magnetic insulators of 3d metals, HSE06 missed the measured gap, mostly an edge of absorption, by 0.7 eV on average, and was usually too wide."}, "notes": ["Whether the gap is direct is judged in the zone of the magnetic cell, which is twice as large as the crystal's primitive cell and folds its bands.", "That is with the moments along c, and is only an estimate, since a magnet's band edges may be other states in the two methods.", "The remaining notes are on the crystal's structure and ground state.", "r²SCAN+U can choose the wrong magnetic order, or give one to a crystal that really has none."], "structure": {"cell": {"a": 8.105}, "sites": [["K", "8c", 0.25, 0.25, 0.25], ["Fe", "4a", 0, 0, 0], ["Np", "4b", 0.5, 0.5, 0.5], ["O", "24e", 0.2508, 0, 0]], "relaxed_in": "r²SCAN+U (U = 2.5 eV on Fe)", "starting_structure": "a calculated one from the Alexandria database"}, "values": {"band_gap_eV": 2.43, "gap_type": "direct", "least_direct_gap_eV": 2.43, "band_gap_with_spin_orbit_eV": 2.26, "sizes_of_the_largest_moments_within_atomic_spheres_μB": {"Fe": 4.04}}, "ground_state": {"method": "r²SCAN+U", "program": "dft", "energy_above_hull_meV_per_atom": 44, "band_gap_eV": 0.8, "band_gap_with_spin_orbit_eV": 0.63, "magnetic_order": "antiferromagnetic"}, "notes_on_the_results": {"notes": ["The gap with spin–orbit coupling is HSE06's, less the 0.17 eV that the coupling takes from the gap in r²SCAN+U on this structure."]}, "run_times": {"this_property": ["HSE06 single point with band energies (20 atoms, 32 k-points, bands at 1 k-point, spin-polarised): 2.5 min on 16 vCPUs (AMD EPYC)."]}}